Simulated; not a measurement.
{"formula": "Hf2V3P2", "space_group": "C2/m", "property": "magnetic ground state among collinear orders", "method": {"name": "r²SCAN", "program": "dft", "known_error": "On metals of V to Ni other than oxides and halides in our tests, it told rightly whether a magnet has a net moment or is an antiferromagnet in 82 of 96, made strong magnets' net moments 14% too large on average, and gave moments to 13 of 22 that have no magnetic order. Its competing phases and elements may have used any of our builds. Put on one zero, their energies agreed within 0.13 meV per atom in nine of ten, but about one magnetic run in fifty ended in another state."}, "notes": ["The moments are spins alone, and a site's is that within a sphere whose radius is about 0.4 of its atom's shortest bond.", "A label such as V1 counts that element's sites, in the structure's order.", "The values with spin–orbit coupling rest on a further run, with no atom moved and the spins started along c. All the others leave it out.", "Plain r²SCAN's moments in the antiferromagnetic metals that we tested were about right where the measured ones are large, but 1 to 2 μB too high where those are about 2 μB or less. Plain r²SCAN also gives moments, small or large, to many metals that have no magnetic order."], "caution": "Some of these results are doubtful; see the notes after them.", "structure": {"cell": {"a": 9.663, "b": 3.429, "c": 6.948, "beta": 113.94}, "sites": [["Hf", "4i", 0.3736, 0, 0.2111], ["V", "2a", 0, 0, 0], ["V", "4i", 0.1367, 0, 0.4378], ["P", "4i", 0.3364, 0, 0.7859]], "relaxed_in": "r²SCAN", "starting_structure": "a calculated one from the Alexandria database"}, "values": {"magnetic_order": "antiferromagnetic", "kind_of_order_is_decided_in_this_method": false, "net_moment_μB_per_formula_unit": 0.0, "site_moments_μB": {"V1": [0.04, -0.04], "V2": [0.36, -0.36]}, "with_spin_orbit": {"sizes_of_spin_moments_μB": {"V": {"from": 0.05, "to": 0.35}}}, "without_it_on_the_same_k_points": {"sizes_of_spin_moments_μB": {"V": {"from": 0.05, "to": 0.36}}}, "list_of_orders": [{"order": "the ground state's order (spins opposed in all of the V2–V2 pairs at 2.63 Å)", "energy_meV_per_magnetic_atom": -1.7}, {"order": "no moments", "energy_meV_per_magnetic_atom": 0}]}, "ground_state": {"method": "r²SCAN", "program": "dft", "energy_above_hull_meV_per_atom": 84}, "notes_on_the_results": {"notes": ["By their coarse meshes of k-points, the list's energies can be several meV off.", "The magnetic order is undecided, since the lowest states are too close to rank with confidence. The values are for one of them. Spins are opposed in all of the V2–V2 pairs at 2.64 Å and in none at 3.10 Å. The spins form alternating (010) layers, 1.7 Å apart. Only some starts reach its moments, and DFT often gives such a metal moments that the real one lacks, so this one's may not be real.", "This is the lowest state found from eight collinear starts. The list's distances and energies, per magnetic atom, are from rougher runs with fewer k-points, on the structure relaxed from parallel spins. With the two compared states relaxed and with the full k-points, this state lies 2.0 meV per magnetic atom below the state without moments. The atoms that count as magnetic here are 2/3 of the V."]}}